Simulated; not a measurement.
{"formula": "MnO(OH)", "space_group": "P2_1/c", "property": "orbital make-up of the electronic states", "method": {"name": "r²SCAN+U (U = 1.7 eV on Mn), with Löwdin's projections of the states", "program": "our DFT code", "known_error": "In our tests on eleven compounds of Cr to Ni, VASP's U, which acts on other orbitals than our DFT code's, gave the d states 1 to 9 points more of the valence edge, in one made the lowest empty state another band's, and moved the d states' centre up by up to 0.4 eV and the anion's p down by up to 0.6 in the five where those were compared, while another choice of orbitals often changes a share by 10 to 60% of itself."}, "notes": ["Our DFT code projects the states on free atoms' orbitals, made orthogonal by Löwdin's method, and our own script averages over energy, so counts and shares are approximate.", "A shell's centre is the mean energy of the middle 80% of its filled states, over all its element's atoms, and its marks are the means around their 10% and 90% points. Its count includes its share of the bonds, so a formally empty shell has one too.", "What a shell has below the lowest energy that is counted, as in the 2s bands of N, O and F, is left out, so its count can be short.", "Energies are from the valence-band top, and states are counted down to −12 eV. A shell may have gaps between its marks, so its centre is a mean and needn't be a level. Weight in a distant band can pull a mark far out, and the centre too.", "The U lowers the filled states of the shell that it acts on and raises the empty ones, so these figures depend on its size.", "The shares of the highest filled and the lowest empty state are means over any states that are degenerate with them. Those within 0.3 eV can differ, since a flatter band nearby can outweigh that state.", "The rest of the states lies in shells that aren't named, such as most elements' outer s, or in no orbital, as between the atoms. Most metals' empty p shells aren't projected on, so their neighbours' counts and shares take in part of that weight.", "The remaining notes are on the crystal's structure and ground state.", "In our tests on oxides, the gap in r²SCAN with a U missed measured ones by 0.5 eV on average, and was about as often too wide as too narrow.", "r²SCAN+U can choose the wrong magnetic order, or give one to a crystal that really has none."], "caution": "The crystal's structure or ground state is in some doubt; see the notes after the results.", "values": {"filled_shells": {"Mn 3d": {"electrons_per_atom": 4.9, "centre_eV": -3.55, "lower_mark_eV": -5.8, "upper_mark_eV": -1.0}, "O 2p": {"electrons_per_atom": 5.1, "centre_eV": -3.85, "lower_mark_eV": -6.9, "upper_mark_eV": -1.4}, "H 1s": {"electrons_per_atom": 0.3, "centre_eV": -7.09, "lower_mark_eV": -7.9, "upper_mark_eV": -4.2}}, "shares_within_0.3_eV_of_the_valence_band_top_percent": {"O 2p": 48, "Mn 3d": 48, "the rest": 5}, "shares_within_0.3_eV_of_the_conduction_band_bottom_percent": {"Mn 3d": 57, "O 2p": 37, "the rest": 6}, "shares_of_the_highest_filled_state_percent": {"O 2p": 49, "Mn 3d": 45, "the rest": 6}, "shares_of_the_lowest_empty_state_percent": {"Mn 3d": 58, "O 2p": 33, "H 1s": 1, "the rest": 8}}, "structure": {"cell": {"a": 5.308, "b": 5.3, "c": 5.315, "beta": 114.16}, "sites": [["Mn", "4e", 0.2362, 0.012, 0.2463], ["O", "4e", 0.1252, 0.1253, 0.8798], ["O", "4e", 0.3746, 0.6228, 0.1285], ["H", "4e", 0.2816, 0.5253, 0.2307]], "relaxed_in": "r²SCAN+U (U = 1.7 eV on Mn)", "starting_structure": "a measured one from the Crystallography Open Database"}, "ground_state": {"method": "r²SCAN+U", "program": "our DFT code", "energy_above_hull_meV_per_atom": 0, "magnetic_order": "antiferromagnetic"}, "notes_on_the_results": {"notes": ["The remaining notes are on the crystal's structure and ground state.", "In its magnetic order, a distortion shifts atoms by up to 0.02 Å, which is averaged out in the structure that is given.", "The electrons with a U may settle in several states, and this is the lowest that a search found in this cell."]}, "run_times": {"this_property": ["Our DFT code, r²SCAN+U single point with density of states (32 atoms, 75 k-points, 770-point k-mesh for the density of states, spin-polarised): 3.5 min on 16 vCPUs (AMD EPYC)."]}}